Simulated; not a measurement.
{"formula": "Cr2GeC", "space_group": "P6_3/mmc", "property": "the elastic constants, and the bulk, shear and Young's moduli, in a hybrid", "method": {"name": "small strains in a hybrid, starting from the crystal as relaxed in PBE0", "program": "dft", "run_in": "PBE0", "in_general": "The crystal is strained slightly along each independent direction, in the hybrid that relaxed it and its own magnetic order. Each cell's atoms are relaxed on a coarse k-mesh, and r²SCAN's change of stress on a fine one corrects for that, except in a magnetic or correlated insulator, or where a strain nearly closes r²SCAN's gap. The moduli are Hill's means at 0 K. The DFT code relaxes the crystal and each strained cell's atoms, and gives the stresses. Our own scripts combine them and fit the constants.", "caveats": ["Those differ slightly, which adds to the error of any difference between the runs, and can by itself fail a check."]}, "caution": "Some of these results are doubtful; see the notes after them.", "values": {"bulk_modulus_in_GPa": null, "shear_modulus_in_GPa": null, "Young's_modulus_in_GPa": null}, "structure": {"cell": {"a": 3.022, "c": 12.445}, "sites": [["Cr", "4f", "1/3", "2/3", 0.5846], ["Ge", "2c", "1/3", "2/3", 0.25], ["C", "2a", 0, 0, 0]], "relaxed_in": "PBE0", "starting_structure": "a calculated one from the Materials Project"}, "notes_on_the_results": {"notes": ["There are no reliable elastic constants in PBE0. A strained cell lies 1.4 meV per atom higher than it would if its stress were linear in the strain, so the stresses give no reliable elastic constants. That can happen where a strain lets an open shell's orbitals or spins settle into another state, or where the crystal is near an instability.", "A linear fit to the stresses all the same gives, in GPa, C₁₁ = 290, C₁₂ = 139, C₁₃ = 73.9, C₃₃ = 255, C₄₄ = 107 (atoms relaxed under strains of about 2%, x along a and y in the plane of a and b). Hill's mean of those gives a bulk modulus of 155 GPa and a shear modulus of 93.0 GPa. These numbers may be far off, and don't count as results."]}, "run_times": {"this_calculation": ["r²SCAN relaxation in a fixed cell for the elastic constants, 5 runs (8 atoms, 2,904 k-points, spin-polarised): from 80 s (4 steps) to 6.0 min (5 steps) on 16 vCPUs, summing to 17 min.", "PBE0 relaxation in a fixed cell for the elastic constants, 5 runs (8 atoms, 128 k-points, spin-polarised): from 2.6 min (4 steps) to 16 min (5 steps) on 16 vCPUs, summing to 32 min.", "r²SCAN single point for the elastic constants, 9 runs (8 atoms, spin-polarised): from 10 s (128 k-points) to 27 s (243 k-points) on 4 vCPUs (Intel Xeon), summing to 2.6 min.", "r²SCAN single point for the elastic constants, 5 runs (8 atoms, 2,904 k-points, spin-polarised): 29 s to 4.6 min each on 16 vCPUs, summing to 9.4 min.", "PBE0 single point for the elastic constants, 4 runs (8 atoms, 243 k-points, spin-polarised): 3.0 to 7.1 min each on 16 vCPUs, summing to 21 min.", "Together these used 21 vCPU-hours."]}}